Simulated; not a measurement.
{"formula": "PdPt3Ge4", "space_group": "Pm", "property": "relaxed structure and formation energy", "method": {"name": "r²SCAN", "program": "our DFT code", "known_error": "On alloys and other crystals with few anions or none in our tests, it missed measured formation enthalpies by 0.05 eV per atom and volumes by 1.5% on average. Its competing phases and elements may have used any of our builds. Put on one zero, their energies agreed within 0.13 meV per atom in nine of ten, but about one magnetic run in fifty ended in another state."}, "notes": ["A learned potential took the relaxation's first steps, and DFT finished it. No distortion of lower symmetry was looked for, except any that an order of spins or orbitals brings, so the crystal may be unstable against one.", "The values with spin–orbit coupling rest on a further run, with no atom moved. All the others leave it out. In our tests on six compounds, our DFT code and VASP differed by 0.01 eV per atom on average in the coupling's effect on the formation energy.", "The hull is built from a list of measured and predicted phases of these elements, in the same method. Most of those were relaxed by a learned potential and then loosely by DFT, which in a few left the potential's cell as it was.", "In our tests the cohesive energies of 22 transition metals missed by 0.4 eV per atom on average, and a compound carries its elements' errors in proportion.", "The states at the Fermi level are averaged over about 0.1 eV.", "A label such as Pt1 counts that element's sites, in the structure's order.", "The formation energy is relative to fcc Pd (ferromagnetic in r²SCAN, unlike the real metal; the moments lower that metal by about 10 meV per Pd atom), fcc Pt and diamond Ge.", "Our list of phases has no other structure of this formula, so none was compared."], "values": {"formation_energy_eV_per_atom": -0.467, "energy_above_hull_meV_per_atom": 0, "cohesive_energy_eV_per_atom": 5.05, "band_gap_eV": 0.0, "states_at_fermi_level_per_eV_per_atom": 0.25, "unenhanced_sommerfeld_coefficient_mJ_per_K2_per_mol_of_atoms": 0.58, "density_g_per_cm3": 12.46, "volume_Å3_per_atom": 16.37, "magnetic_order": "none", "formation_energy_with_spin_orbit_eV_per_atom": -0.443, "band_gap_with_spin_orbit_eV": 0.0, "states_at_fermi_level_with_spin_orbit_per_eV_per_atom": 0.26, "dimensions_of_bonding": 3, "is_polar": true, "nearest_neighbours_Å": {"Pt–Ge": 2.48, "Pd–Ge": 2.49}, "neighbours": {"Pd": "6 Ge at 2.49 to 2.67 Å and 4 Pt (1 at 2.95, 1 at 2.97 and 2 at 3.00 Å)", "Pt1 and Pt3": "6 Ge at 2.48 to 2.67 Å, 2 Pd at 2.95 to 3.00 Å and 2 Pt at 2.97 to 3.03 Å", "Pt2": "6 Ge at 2.48 to 2.66 Å and 4 Pt (1 at 2.97, 1 at 2.98 and 2 at 3.03 Å)", "Ge1 and Ge2": "5 Pt at 2.50 to 2.66 Å and 1 Pd at 2.49 to 2.64 Å", "Ge3": "4 Pt (1 at 2.48, 2 at 2.52 and 1 at 2.64 Å) and 2 Pd at 2.67 Å", "Ge4": "4 Pt (1 at 2.48, 2 at 2.66 and 1 at 2.67 Å) and 2 Pd at 2.54 Å"}, "shortest_distances_of_other_pairs_Å": {"Ge–Ge": 3.03, "Pd–Pd": 3.68}, "lowest_mixture_of_other_formulas": [{"formula": "PtGe", "space_group": "Pnma", "share_of_atoms": 0.5, "formation_energy_eV_per_atom": -0.471, "structure_is_from": "the Materials Project"}, {"formula": "PdPtGe2", "space_group": "P2_1/m", "share_of_atoms": 0.5, "formation_energy_eV_per_atom": -0.463, "structure_is_from": "OQMD"}], "energy_above_that_mixture_meV_per_atom": -1}, "structure": {"cell": {"a": 5.767, "b": 3.683, "c": 6.165, "beta": 90.08}, "sites": [["Pd", "1a", 0, 0, 0], ["Pt", "1a", 0.4988, 0, 0.1097], ["Pt", "1b", 0.5003, 0.5, 0.4996], ["Pt", "1b", 1.0015, 0.5, 0.6155], ["Ge", "1a", 0.1873, 0, 0.3913], ["Ge", "1a", 0.6888, 0, 0.7205], ["Ge", "1b", 0.3148, 0.5, 0.8911], ["Ge", "1b", 0.8092, 0.5, 0.2208]], "relaxed_in": "r²SCAN", "before_relaxation": {"source": "a calculated one from the Open Quantum Materials Database", "space_group": "Pm", "cell": {"a": 5.837, "b": 3.712, "c": 6.218, "beta": 90.12}, "sites": [["Pd", "1a", 0, 0, 0], ["Pt", "1a", 0.4983, 0, 0.1103], ["Pt", "1b", 0.4955, 0.5, 0.499], ["Pt", "1b", 0.9971, 0.5, 0.6163], ["Ge", "1a", 0.1842, 0, 0.3911], ["Ge", "1a", 0.6863, 0, 0.7208], ["Ge", "1b", 0.3137, 0.5, 0.8908], ["Ge", "1b", 0.8076, 0.5, 0.2214]]}}, "notes_on_the_results": {"notes": ["The relaxed crystal is itself among the listed phases, one from OQMD.", "No lower state came from starting with parallel spins.", "Its electrons could fill whole bands, but these overlap the next by at least 1.78 eV."]}, "run_times": {"relaxation_and_ground_state": ["The learned potential PET-MAD, first guess at the structure, which DFT may not use (8 atoms): 13 s on 4 vCPUs (AMD EPYC).", "Our DFT code, r²SCAN single point, 4 runs (8 atoms): from 16 s (72 k-points, spin-polarised) to 29 s (240 k-points, spin-polarised, light settings) on 4 vCPUs (AMD EPYC), summing to 86 s.", "Our DFT code, r²SCAN single point (8 atoms, 640 k-points): 17 s on 16 vCPUs (AMD EPYC).", "Our DFT code, r²SCAN relaxation, 2 runs (8 atoms): 20 s (294 k-points, 5 steps) and 20 s (640 k-points, 4 steps) on 16 vCPUs (AMD EPYC).", "Our DFT code, r²SCAN single point with band energies (8 atoms, 350 k-points, bands at 454 k-points): 18 s on 16 vCPUs (AMD EPYC).", "Our DFT code, r²SCAN single point with density of states (8 atoms, 160 k-points, 1,280-point k-mesh for the density of states): 15 s on 16 vCPUs (AMD EPYC).", "Our DFT code, r²SCAN+SOC single point with density of states (8 atoms, 160 k-points, 1,280-point k-mesh for the density of states): 63 s on 16 vCPUs (AMD EPYC).", "Together these used 47 vCPU-minutes."]}}